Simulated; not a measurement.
{"formula": "Hf2ZrNiPt2Al3", "space_group": "Amm2", "property": "optical response and colour of a metal", "method": {"name": "r²SCAN", "program": "dft", "known_error": "In our tests on 21 metals, its reflectance near 633 nm missed the measured one by 4 percentage points in the median, but by 19 to 28 in copper, TiN and AuAl₂, and in an earlier test by 38 in VN."}, "notes": ["The spectrum is that of independent particles, without local fields or spin–orbit coupling. The free electrons' damping isn't calculated, but taken as 0.1 eV. The transitions between bands are smeared by 0.1 eV, and their lifetimes, which would smooth peaks and dips, are left out.", "A reflectance is a flat surface's at normal incidence, and the colour is that of its mirror reflection in daylight. They and ε are means over polarisations. The film is free-standing and has that mean ε, and the sunlight is AM1.5G. The sphere is far smaller than the wavelength, and a value for a range is a mean over photon energy.", "The lowest plasmon is taken as the first energy at which ε₁ rises through zero with an ε₂ under 2, or under 5 if that zero is sharp. The strongest peak of energy loss can lie far higher. Over 8 eV ε₁ often grazes zero, so the plasmon can be many eV wide, and another zero could have counted. Its energy hasn't been tested against measurement."], "caution": "Some of these results are doubtful; see the notes after them.", "values": {"unscreened_plasma_energy_of_free_electrons_eV": 3.28, "least_unscreened_plasma_energy_over_polarisations_eV": 0.82, "polarisation_of_plasmon_and_onset": "along a", "lowest_plasmon_eV": 16.77, "interband_onset_eV": null, "reflectance_percent": {"450 nm": 51, "550 nm": 54, "633 nm": 57, "650 nm": 57}, "permittivity_at_633_nm": {"ε1": 4.5, "ε2": 27}, "interband_ε2": {"0.5 eV": 5.8, "0.75 eV": 17, "1 eV": 34, "1.25 eV": 36, "1.5 eV": 29, "2 eV": 27, "3 eV": 14, "5 eV": 10}, "colour_CIELAB": {"L*": 79, "a*": 0, "b*": 3, "C*": 3}, "sunlight_absorbed_by_an_opaque_piece_percent": 43, "daylight_through_a_10_nm_film_percent": 19, "width_of_hyperbolic_range_eV": 0.43, "absorption_of_a_small_sphere_in_water_um2_per_um3": {"400 to 700 nm": 13, "700 to 1350 nm": 3.9}, "mean_interband_ε2_from_800_to_2500_nm": 27}, "structure": {"cell": {"a": 3.528, "b": 12.241, "c": 7.036}, "sites": [["Hf", "4d", 0, 0.1989, 0], ["Zr", "2a", 0, 0, 0.4024], ["Ni", "2a", 0, 0, 0.8035], ["Pt", "4e", 0.5, 0.1683, 0.3003], ["Al", "2b", 0.5, 0, 0.0454], ["Al", "4e", 0.5, 0.1217, 0.6797]], "relaxed_in": "r²SCAN", "starting_structure": "a calculated one from the Open Quantum Materials Database"}, "ground_state": {"method": "r²SCAN", "program": "dft", "energy_above_hull_meV_per_atom": 3, "magnetic_order": "none"}, "notes_on_the_results": {"notes": ["The free electrons' plasma energy is 3.28 eV (5.5 along a, 0.8 along b and 0.9 along c). The plasmon is given for light polarised along a, where the crystal conducts best. That polarisation's ε₁ first rises through zero at 0.84 eV, but with an ε₂ of 26 that is too damped to count as a plasmon. The lowest zero that is sharp, or has little loss, is the plasmon at 16.77 eV.", "Up to 8 eV, the mean ε₂ of the transitions between bands has a local peak of 39 at 1.1 eV. For light polarised along a, the ε₂ of the transitions between bands is already over 1 at 0.3 eV, the lowest energy that is looked at, so no onset is given. A clear window, in which it stays under 1 just above the plasmon, is looked for only where the plasmon lies under 5 eV.", "At 633 nm, by axis, ε is −1.4 + 20i along a, 8.5 + 31i along b and 6.5 + 31i along c. Depending on the polarisation, it reflects 55% along a, 57% along b and 58% along c, a contrast of 3 points.", "The absorption of a small sphere of it in water has no strong, clear peak between 0.5 and 5 eV, but rises to 49 μm² per μm³ by 5 eV. The sphere's plasmon needs ε₁ near −3.5 and a small ε₂.", "From 0.3 eV, the lowest energy that is looked at, to 0.73 eV the crystal is hyperbolic: ε₁ is negative for one polarisation and positive for another, and in both larger in size than ε₂. The loss matters least at 0.49 eV, where ε is −93 + 29i along a, 44 + 5.8i along b and 45 + 8.3i along c. Its upper end is set by the negative ε₁, and just beyond it ε is −13 + 16i along a.", "Its free electrons move almost only along one direction. Such a metal often opens a gap by a Peierls distortion, which needs a larger cell or less symmetry than the relaxation allows."]}, "run_times": {"this_property": ["r²SCAN single point with independent-particle optics (9 atoms, 396 k-points, 198-point k-mesh for the optics, 141 bands, k·p interpolation between the k-points): 2.5 min on 4 vCPUs (AMD EPYC)."]}}